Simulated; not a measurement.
{"formula": "YbAs", "space_group": "Fm-3m", "property": "plasma frequency and Fermi velocity", "method": {"name": "r²SCAN", "program": "The DFT code and BoltzTraP2 26.3.1", "known_error": "In our tests on 28 metals, its plasma frequencies missed the measured ones by 13% in the median and were mostly too high, most of all in the magnets Fe and FeSn, at 1.7 and 2.6 times the measured."}, "notes": ["BoltzTraP2 interpolated the bands from 205 irreducible k-points. The sums over the Fermi surface are at 300 K, without spin–orbit coupling, averaged over magnetic domains. The plasma frequency is Drude's, unscreened. All electrons are taken to have one mean free path λ, which isn't calculated. Correlations that make electrons heavier are left out.", "These are the figures of the magnetic order that is given, and can change much with that order.", "The remaining notes are on the crystal's structure and ground state.", "r²SCAN binds trivalent Yb too weakly, by about 0.6 eV for each Yb atom beyond its usual error, and divalent YbCl₂ by 0.4, in our tests against measurement. It also puts Yb's filled 4f levels too high, which narrows the gap of a compound of divalent Yb or closes it."], "caution": "The crystal's structure or ground state is in some doubt; see the notes after the results.", "structure": {"cell": {"a": 5.777}, "sites": [["Yb", "4a", 0, 0, 0], ["As", "4b", 0.5, 0.5, 0.5]], "relaxed_in": "r²SCAN", "starting_structure": "a measured one from the Crystallography Open Database"}, "values": {"plasma_frequency_eV": 3.39, "resistivity_times_mean_free_path_1e-16_ohm_m2": 11.7}, "ground_state": {"method": "r²SCAN", "program": "dft", "energy_above_hull_meV_per_atom": 0, "magnetic_order": "antiferromagnetic"}, "notes_on_the_results": {"notes": ["On their own k-mesh, these sums have 2.67 states per eV and atom at the Fermi level.", "The remaining notes are on the crystal's structure and ground state.", "DFT often gives a metal weak moments that the real one lacks, so this one's may not be real.", "Spin–orbit coupling takes the ground state's density of states at the Fermi level from 2.26 to 3.21 per eV per atom. So large a change may come from a sharp peak, and is then unreliable.", "Spin–orbit coupling takes the ground state's largest spin moment from 0.47 to 0.29 μB."]}, "run_times": {"this_property": ["r²SCAN single point with band energies, 3 runs (4 atoms, 2,048 k-points, spin-polarised): from 74 s (bands at 320 k-points) to 77 s (bands at 205 k-points) on 16 vCPUs (AMD EPYC), summing to 3.8 min.", "BoltzTraP2, band interpolation and Boltzmann transport, 2 runs (4 atoms, 16 bands): 6 s (84 irreducible k-points) and 8 s (205 irreducible k-points) on 4 vCPUs (AMD EPYC).", "Together these used 61 vCPU-minutes."]}}